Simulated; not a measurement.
{"formula": "Nb2Pd3Pt4", "space_group": "C2/m", "property": "optical response and colour of a metal", "method": {"name": "r²SCAN", "program": "dft", "known_error": "In our tests on 21 metals, its reflectance near 633 nm missed the measured one by 4 percentage points in the median, but by 19 to 28 in copper, TiN and AuAl₂, and in an earlier test by 38 in VN."}, "notes": ["The spectrum is that of independent particles, without local fields or spin–orbit coupling. The free electrons' damping isn't calculated, but taken as 0.1 eV. The transitions between bands are smeared by 0.1 eV, and their lifetimes, which would smooth peaks and dips, are left out.", "A reflectance is a flat surface's at normal incidence, and the colour is that of its mirror reflection in daylight. They and ε are means over polarisations. The film is free-standing and has that mean ε, and the sunlight is AM1.5G. The sphere is far smaller than the wavelength, and a value for a range is a mean over photon energy. The dip is the lowest clear local minimum from 390 to 750 nm, and its place is only rough.", "The lowest plasmon is taken as the first energy at which ε₁ rises through zero with an ε₂ under 2, or under 5 if that zero is sharp."], "values": {"unscreened_plasma_energy_of_free_electrons_eV": 3.46, "least_unscreened_plasma_energy_over_polarisations_eV": 2.89, "polarisation_of_plasmon_and_onset": "in the direction in which the crystal conducts best", "lowest_plasmon_eV": null, "interband_onset_eV": null, "reflectance_percent": {"450 nm": 59, "550 nm": 57, "633 nm": 58, "650 nm": 58}, "permittivity_at_633_nm": {"ε1": 7.9, "ε2": 31}, "dip_in_reflectance": {"wavelength_nm": 580, "reflectance_percent": 56}, "interband_ε2": {"0.5 eV": 71, "0.75 eV": 45, "1 eV": 36, "1.25 eV": 37, "1.5 eV": 34, "2 eV": 30, "3 eV": 38, "5 eV": 7.7}, "colour_CIELAB": {"L*": 80, "a*": 1, "b*": -2, "C*": 3}, "sunlight_absorbed_by_an_opaque_piece_percent": 40, "daylight_through_a_10_nm_film_percent": 14, "width_of_hyperbolic_range_eV": 0.0, "absorption_of_a_small_sphere_in_water_um2_per_um3": {"400 to 700 nm": 7.3, "700 to 1350 nm": 3.5}, "mean_interband_ε2_from_800_to_2500_nm": 41}, "structure": {"cell": {"a": 8.886, "b": 3.939, "c": 8.369, "beta": 108.49}, "sites": [["Nb", "4i", 0.3308, 0, 0.7726], ["Pd", "2a", 0, 0, 0], ["Pd", "4i", 0.3314, 0, 0.4439], ["Pt", "4i", 0.0012, 0, 0.3282], ["Pt", "4i", 0.3328, 0, 0.1085]], "relaxed_in": "r²SCAN", "starting_structure": "a calculated one from the Alexandria database"}, "ground_state": {"method": "r²SCAN", "program": "dft", "energy_above_hull_meV_per_atom": 27, "magnetic_order": "none"}, "notes_on_the_results": {"notes": ["The free electrons' plasma energy is 3.46 eV (3.7 along c, 3.7 along b and 2.9 perpendicular to the bc plane). The plasmon is given for light polarised in the direction in which the crystal conducts best. That polarisation's ε₁ first rises through zero at 0.67 eV, but with an ε₂ of 61 that is too damped to count as a plasmon. That polarisation has no plasmon up to 24 eV.", "Up to 8 eV, the mean ε₂ of the transitions between bands has a local peak of 38 at 3.0 eV. For light polarised in the direction in which the crystal conducts best, the ε₂ of the transitions between bands is already over 1 at 0.3 eV, the lowest energy that is looked at, so no onset is given.", "At 633 nm, depending on the polarisation, the reflectance runs from 55 to 61%, a contrast of 6 points.", "The absorption of a small sphere of it in water has no strong, clear peak between 0.5 and 5 eV, but rises to 59 μm² per μm³ by 5 eV. The sphere's plasmon needs ε₁ near −3.5 and a small ε₂.", "From 0.62 eV to 0.81 eV, ε₁ is negative for one polarisation and positive for another, and that is the widest of several such stretches. But to count as hyperbolic it has to be larger in size than ε₂ in both, and no such range is 0.05 eV wide. Within that stretch it comes nearest at 0.74 eV, where ε is −6.2 + 38i along b and 8.3 + 54i at 47° from a."]}, "run_times": {"this_property": ["r²SCAN single point with independent-particle optics (9 atoms, 480 k-points, 240-point k-mesh for the optics, 165 bands, k·p interpolation between the k-points): 4.0 min on 4 vCPUs (AMD EPYC)."]}}